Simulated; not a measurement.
{"formula": "MnF2", "space_group": "P4_2/mnm", "property": "the electronic and static permittivities, Born charges and optical vibrations at Γ", "method": {"name": "the dielectric response, starting from the crystal as relaxed in r²SCAN0", "program": "our DFT code", "run_in": "PBEsol+U", "as_run": ["Perturbation theory here doesn't take r²SCAN0 with spin, so the crystal was relaxed again in PBEsol+U, with a U of 3.9 eV on Mn. Its cell is then 2.6% larger, and its gap on the k-mesh is 3.46 eV."], "in_general": "Perturbation theory gives the electronic permittivity and Born charges, without dispersion corrections. Where it can't take the ground state's functional, the crystal is relaxed in another. Harmonic vibrations give the ions' part. Against measurements, r²SCAN's electronic permittivity was typically 5% off (HSE06's 2%), at worst 31% high or 66% low, and the top frequency 3%. Across 120 crystals, r²SCAN's static permittivity was typically 4% off below 20, and 21% above. Our DFT code gives the electrons' response and force constants. A repeat uses VASP. Our own scripts take slopes where VASP gives only forces or Berry phases, impose symmetry and sum rules, find the modes, and apply Gonze and Lee's formulas.", "caveats": ["In our tests on other crystals, without a U, PBEsol's electronic permittivity was typically 10% above measurement, and more at narrow gaps."]}, "notes": ["Perturbation theory here doesn't take r²SCAN0 with spin, so the crystal was relaxed again in PBEsol+U, with a U of 3.9 eV on Mn. Its cell is then 2.6% larger, and its gap on the k-mesh is 3.46 eV. In our tests on other crystals, without a U, PBEsol's electronic permittivity was typically 10% above measurement, and more at narrow gaps.", "Our DFT code calculated the response to a field and the vibrations at Γ by perturbation theory in PBEsol+U, for the relaxed crystal, in its magnetic order."], "values": {"electronic_permittivity": 2.48, "static_permittivity": 7.8, "refractive_index": 1.575, "birefringence": 0.033, "lowest_optical_vibration_at_Γ_in_cm⁻¹": 53, "highest_vibration_at_Γ_without_the_longitudinal_shift_in_cm⁻¹": 464, "highest_vibration_at_Γ_with_the_longitudinal_shift_in_cm⁻¹": 480}, "structure": {"cell": {"a": 4.854, "c": 3.291}, "sites": [["Mn", "2a", 0, 0, 0], ["F", "4f", 0.3045, 0.3045, 0]], "relaxed_in": "r²SCAN0", "starting_structure": "a measured one from the Crystallography Open Database"}, "notes_on_the_results": {"notes": ["Electronic permittivity ε∞, with the ions held: 2.44 in the plane of a and b and 2.55 along c, with a mean of 2.48. Well below the gap and above the vibrations, the mean gives a refractive index of 1.575, and the birefringence is 0.033, with the higher index for a field along c.", "Born charges in e, as means over directions: Mn +2.35 (principal values +2.09, +2.43 and +2.53), F −1.17 (principal values −1.57, −1.26 and −0.69).", "Static permittivity, with the ions free and the cell held: 8.20 in the plane of a and b and 7.09 along c, with a mean of 7.83. Of the 5.35 that the ions add to the mean, 2.57 comes from the vibration at 146 cm⁻¹ (kinetic energy 75% F and 25% Mn), 1.51 from that at 278 cm⁻¹ (59% F and 41% Mn) and 1.21 from that at 348 cm⁻¹ (82% F and 18% Mn). The polar vibrations' mean frequency, weighted by what each adds and taken over inverse squares, is 188 cm⁻¹.", "Optical vibrations at Γ, without the longitudinal shift, in cm⁻¹: 53, 113, 146* (×2), 211, 234 (×2), 249* (×2), 278*, 316, 325, 348* (×2), 464. Those marked * are infrared-active. The lowest one's kinetic energy is 100% F, and the highest one's 100% F. With the field that a long polar wave brings, the highest frequency in any direction is 480 cm⁻¹, and that vibration's kinetic energy is 70% F and 30% Mn."]}, "run_times": {"this_calculation": ["Our DFT code, PBEsol+U single point, 2 runs (6 atoms, spin-polarised): 8 s (175 k-points) and 13 s (448 k-points) on 4 vCPUs (Intel Xeon).", "Our DFT code, PBEsol+U relaxation (6 atoms, 175 k-points, spin-polarised, 6 steps): 22 s on 4 vCPUs (Intel Xeon).", "Our DFT code, PBEsol+U single point with band energies, 2 runs (6 atoms, 448 k-points, spin-polarised): 14 s (bands at 39 k-points) and 17 s (bands at 141 k-points) on 4 vCPUs (Intel Xeon).", "Our DFT code, PBEsol+U DFPT Γ-point phonons, permittivity and Born charges with their ground state (6 atoms, 175 k-points, spin-polarised): 35 s on 16 vCPUs (Intel Xeon).", "Together these used 14 vCPU-minutes."]}}